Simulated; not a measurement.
{"formula": "Ca2RuO4", "space_group": "P2_1/c", "property": "dilute substitutional solute", "of": {"solute": "Cu"}, "method": {"name": "r²SCAN supercell, relaxed in a fixed cell and corrected for its strain", "program": "dft", "known_error": "In pure non-magnetic metals, plain r²SCAN missed 22 measured heats of solution by 0.13 eV on average and up to 0.5, 32 changes of volume by 0.6 Å³ and up to 3.8, with transition metals' the worst, and 18 bindings with a vacancy by 0.07 eV and up to 0.2, and all three heats at saturation were 0.3 to 0.7 eV too high; no compound was checked; no magnet was checked in this functional."}, "notes": ["An element's sites are numbered in the order in which the structure lists them.", "The remaining notes are on the crystal's structure and ground state.", "Without a U, r²SCAN can turn an insulating oxide or halide with moments into a metal.", "r²SCAN can give a metal moments that are too large, or that the real one lacks, and can choose the wrong order."], "caution": "The crystal's structure or ground state is in some doubt; see the notes after the results.", "values": {"replaces": "Ru", "heat_of_solution_from_its_element_eV": 0.5, "chemical_potential_of_the_replaced_atom_for_that_heat_from_its_element_eV": -0.4, "heat_of_solution_at_saturation_eV": 0.5, "change_of_volume_Å3_per_solute_atom": 0.8, "solute_moment_μB": -0.5}, "structure": {"cell": {"a": 6.587, "b": 5.392, "c": 5.359, "beta": 112.57}, "sites": [["Ca", "4e", 0.3018, 0.0145, 0.6794], ["Ru", "2a", 0, 0, 0], ["O", "4e", 0.04, 0.6962, 0.8229], ["O", "4e", 0.3313, 0.0541, 0.1442]], "relaxed_in": "r²SCAN", "starting_structure": "a calculated one from the Materials Project"}, "ground_state": {"method": "r²SCAN", "program": "dft", "energy_above_hull_meV_per_atom": 24, "magnetic_order": "ferromagnetic"}, "notes_on_the_results": {"notes": ["One atom of Cu took the place of one of Ru or Ca or O in a ferromagnetic supercell of 112 atoms that repeats every 8.5 Å, and the atoms were relaxed in the fixed cell. Each of eight unlike sites was calculated.", "Its heat of solution on Ru is 0.50 eV, counted from fcc Cu (space group Fm-3m). By these energies the host lies above a mixture of other phases, and so can't grow in equilibrium. The conditions that those would set stand in for its growth, and of them the one that favours the solute most is taken, with a chemical potential, counted from the element at 0 K, of −0.40 eV for Ru, in equilibrium with solid CaO from the Materials Project, solid CaRuO₃ from the Materials Project and solid Ca₄Ru₂O₉ (structure by analogy). The heat would be 0.53 eV on Ru, 1.22 eV on Ca, 1.23 eV on Ca, 3.86 eV on O1, 3.87 eV on O1, 4.21 eV on O2 and 4.21 eV on O2, in the growth that favours each. So those differences needn't be site preferences. The Cu prefers the site of Ru to that of Ca by 0.72 eV where the host is grown poorest in Ru or Ca, and the site of Ru to that of Ca by 0.53 eV where it is poorest in O. None of the compounds of Cu that were calculated would form first in that growth, so the heat at saturation is the same. The higher the heat at saturation, the less dissolves. The host lies 24 meV per atom above its competing phases of other formulas, and is taken as level with them for the chemical potentials, which is a convention: setting them by the host and some of those phases could move a heat by many times that much.", "With the Cu on Ru, relaxing moves the nearest atoms: 6 O by between 0.03 Å inwards and 0.10 Å outwards. The Cu stays on the site, and as nearest neighbours has 6 O at 2.01 to 2.06 Å. By the cell's stress and the host's bulk modulus, each atom of Cu would swell the crystal by 0.8 Å³, or 6% of a mean atom's volume. The Cu has a moment of 0.54 μB, against the host's. It changes the crystal's net moment by −1.00 μB.", "On Ru the Cu would change the volume by +0.8 Å³, has a moment of 0.54 μB against the host's, and has 6 O at 2.01 to 2.06 Å. On Ca it would change the volume by −4.8 Å³, ends 0.55 Å off the site, has a moment of 0.31 μB along the host's, and has 3 O at 1.95 to 2.05 Å. On Ca it would change the volume by −4.8 Å³, ends 0.55 Å off the site, has a moment of 0.31 μB along the host's, and has 3 O at 1.95 to 2.07 Å. On O1 it would change the volume by +2.7 Å³, ends 2.07 Å off the site, has a moment of 0.15 μB along the host's, and has 2 O at 1.89 Å.", "No site between the atoms was calculated. Each cell was relaxed again after the Cu had been pushed 0.3 Å off its place, so that no symmetry could hold it. That gained no more than 0.02 eV. A lower form may still have been missed. Zero-point motion and the entropy of vibrations are left out.", "The remaining notes are on the crystal's structure and ground state.", "The crystal's relaxation began in space group Cmce with 14 atoms in the primitive cell, and didn't keep that symmetry.", "The gap depends on the magnetic order: on the k-points of the final runs in r²SCAN, an order with opposed spins at +6.4 meV per Ru has a gap of about 0.6 eV, where the given order has none.", "The ground state leaves out spin–orbit coupling, which is strong on Ru, and can change or remove the moments, and with them the order and any gap."]}, "run_times": {"this_property": ["Choice of a supercell, 2 runs: 1 to 2 s each on 16 vCPUs.", "r²SCAN single point (56 atoms, 210 k-points, spin-polarised): 16 s on one H100 GPU.", "r²SCAN single point, 20 runs (spin-polarised): from 81 s (112 atoms, 12 k-points) to 14 min (112 atoms, 105 k-points) on 16 vCPUs (AMD EPYC), summing to 72 min.", "r²SCAN single point, 6 runs (112 atoms, 105 k-points, spin-polarised): 8.8 to 11 min each on 32 vCPUs (AMD EPYC), summing to 59 min.", "r²SCAN relaxation in a fixed cell, 24 runs (112 atoms, 12 k-points, spin-polarised): from 2.1 min (5 steps) to 14 min (24 steps) on 16 vCPUs (AMD EPYC), summing to 1.9 h.", "Together these used 81 vCPU-hours and 16 s of an H100.", "Its runs, timed or not, include those on the perfect crystal, but not any shared ones behind its elements' energies and its competing phases."]}}